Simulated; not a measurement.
{"formula": "Na3InP2", "space_group": "P2_1/c", "property": "relaxed structure and formation energy", "method": {"name": "r²SCAN", "program": "dft", "known_error": "On compounds other than oxides and halides in our tests, it missed measured formation enthalpies by 0.06 eV per atom and volumes by 1.6% on average. Its competing phases and elements may have used any of our builds. Put on one zero, their energies agreed within 0.13 meV per atom in nine of ten, but about one magnetic run in fifty ended in another state."}, "notes": ["A learned potential took the relaxation's first steps, and DFT finished it. No distortion of lower symmetry was looked for, except any that an order of spins or orbitals brings, so the crystal may be unstable against one.", "The hull is built from a list of measured and predicted phases of these elements, in the same method. Most of those were relaxed by a learned potential and then loosely by DFT, which in a few left the potential's cell as it was.", "A label such as Na1 counts that element's sites, in the structure's order.", "The gap in r²SCAN is typically 20 to 30% too narrow, by our tests."], "caution": "Some of these results are doubtful; see the notes after them.", "structure": {"cell": {"a": 9.396, "b": 7.333, "c": 15.302, "beta": 92.58}, "sites": [["Na", "4e", 0.0603, 0.0105, 0.3953], ["Na", "4e", 0.1172, 0.1531, 0.0456], ["Na", "4e", 0.1793, 0.5054, 0.3626], ["Na", "4e", 0.3125, 0.0327, 0.6499], ["Na", "4e", 0.3751, 0.1525, 0.296], ["Na", "4e", 0.4347, 0.5229, 0.6056], ["In", "4e", 0.1361, 0.6536, 0.7097], ["In", "4e", 0.3737, 0.6413, 0.9585], ["P", "4e", 0.0926, 0.2069, 0.2255], ["P", "4e", 0.1526, 0.737, 0.5416], ["P", "4e", 0.3746, 0.7395, 0.7935], ["P", "4e", 0.3739, 0.2179, 0.4765]], "relaxed_in": "r²SCAN", "before_relaxation": {"source": "a measured one from the Crystallography Open Database", "space_group": "P2_1/c", "cell": {"a": 9.401, "b": 7.371, "c": 15.358, "beta": 92.39}, "sites": [["Na", "4e", 0.0614, 0.0095, 0.3959], ["Na", "4e", 0.1182, 0.1541, 0.0463], ["Na", "4e", 0.1797, 0.5028, 0.3644], ["Na", "4e", 0.3122, 0.0353, 0.6514], ["Na", "4e", 0.3761, 0.1545, 0.2959], ["Na", "4e", 0.4342, 0.5228, 0.6061], ["In", "4e", 0.1355, 0.6557, 0.7107], ["In", "4e", 0.3735, 0.6408, 0.9592], ["P", "4e", 0.0923, 0.2023, 0.2261], ["P", "4e", 0.1536, 0.737, 0.5426], ["P", "4e", 0.3732, 0.7392, 0.7948], ["P", "4e", 0.3741, 0.2161, 0.4765]]}}, "values": {"formation_energy_eV_per_atom": -0.54, "energy_above_hull_meV_per_atom": 0, "cohesive_energy_eV_per_atom": 2.61, "band_gap_eV": 1.19, "gap_is_direct": true, "least_direct_gap_eV": 1.19, "density_g_per_cm3": 3.1, "volume_Å3_per_atom": 21.94, "magnetic_order": "none", "dimensions_of_bonding": 3, "is_polar": false, "nearest_neighbours_Å": {"In–P": 2.59, "Na–P": 2.8}, "neighbours": {"Na1": "5 P at 2.92 to 3.49 Å, 3 In (1 at 3.19, 1 at 3.25 and 1 at 3.43 Å) and 5 Na at 3.26 to 3.55 Å [1 more P at 3.86 Å]", "Na2": "4 P (1 at 2.80, 1 at 2.84 and 2 at 2.88 Å) [NaP₄ tetrahedron, angles 100 to 120°]", "Na3": "5 P at 2.86 to 3.25 Å, 1 Na at 3.11 Å and 1 In at 3.33 Å", "Na4": "5 P at 3.06 to 3.39 Å, 3 Na (1 at 3.25, 1 at 3.30 and 1 at 3.31 Å) and 2 In at 3.27 and 3.38 Å [1 more P at 4.04 Å]", "Na5": "4 P at 2.80 to 2.89 Å, 5 Na at 3.25 to 3.36 Å and 1 In at 3.29 Å", "Na6": "5 P at 2.94 to 3.36 Å, 3 Na (1 at 3.26, 1 at 3.30 and 1 at 3.34 Å) and 3 In (1 at 3.37, 1 at 3.43 and 1 at 3.49 Å)", "In1": "4 P (2 at 2.61, 1 at 2.66 and 1 at 2.69 Å) and 8 Na at 3.19 to 3.44 Å [InP₄ tetrahedron, angles 103 to 115°]", "In2": "4 P at 2.59 to 2.65 Å, 7 Na at 3.25 to 3.54 Å and 1 In at 3.36 Å [InP₄ tetrahedron, angles 100 to 118°]", "P1, P2 and P3": "2 In at 2.61 to 2.69 Å and 7 Na at 2.80 to 3.39 Å", "P4": "2 In at 2.59 and 2.65 Å and 7 Na at 2.80 to 3.49 Å"}, "lowest_mixture_of_other_formulas": [{"formula": "NaInP", "space_group": "C2/m", "share_of_atoms": 0.5, "formation_energy_eV_per_atom": -0.45, "structure_is_by_analogy": true}, {"formula": "Na3P", "space_group": "P6_3/mmc", "share_of_atoms": 0.286, "formation_energy_eV_per_atom": -0.469, "structure_is_from": "the Materials Project"}, {"formula": "Na5P4", "space_group": "C2/m", "share_of_atoms": 0.214, "formation_energy_eV_per_atom": -0.513, "structure_is_by_analogy": true}], "energy_above_that_mixture_meV_per_atom": -71}, "measured": ["Measured at an unlisted temperature: a = 9.401 Å, b = 7.371 Å, c = 15.358 Å and β = 92.39° (Blase et al., Zeitschrift für Kristallographie 195, 119, 1991; COD 8104409). The relaxed volume is 0.9% smaller. In the measured cell, the relaxed fractional coordinates put every atom within 0.04 Å of its measured place.", "Measured: band gap 1.37 eV (powder, UV-Vis reflectance).", "Measured: volume 22.15 Å³/atom (diffraction)."], "notes_on_the_results": {"notes": ["Through their 5 P, Na1, Na3, Na4 and Na6 each share edges with 9 Na and 3 In, and corners with 12 Na (Na–P–Na 119 to 144°) and 4 In. Through its 4 P, Na2 shares edges with 7 Na and 1 In, and corners with 10 Na (Na–P–Na 104 to 143°) and 6 In. Through its 4 P, Na5 shares edges with 6 Na and 2 In, and corners with 12 Na (Na–P–Na 104 to 144°) and 4 In. Through its 4 P, In1 shares edges with 8 Na, and corners with 12 Na and 4 In (In–P–In 111 to 129°). Through its 4 P, In2 shares edges with 7 Na and 1 In, and corners with 14 Na and 2 In (In–P–In 111 to 129°).", "The formation energy is relative to bcc Na, tetragonal In and black P (measured enthalpies usually start from red P or else from white P, which lies higher).", "Learned potentials relaxed some other structures of this formula and put them higher, and DFT didn't calculate them, so one may still be lower. The nearest is in space group Ibam, and is estimated to lie about 40 meV per atom higher.", "The relaxed crystal is itself among the listed phases, one from the Materials Project, and the Materials Project or the COD lists a sample in its space group.", "No moments survive from a start with parallel spins.", "The band gap is direct, at Γ."]}, "run_times": {"relaxation_and_ground_state": ["The learned potential PET-MAD, first guess at the structure, which DFT may not use (48 atoms): 7 s on 4 vCPUs (AMD EPYC).", "r²SCAN single point, 2 runs (48 atoms): 10 s (12 k-points, spin-polarised) and 21 s (50 k-points) on 16 vCPUs.", "r²SCAN relaxation (48 atoms, 12 k-points, 4 steps): 15 s on 16 vCPUs (Intel Xeon).", "r²SCAN single point with band energies, 2 runs (48 atoms, 12 k-points): 11 s (bands at 5 k-points) and 24 s (bands at 32 k-points) on 16 vCPUs (Intel Xeon).", "Together these used 22 vCPU-minutes."]}}